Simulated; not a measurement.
{"formula": "Na2PdSe2", "space_group": "Cmc2_1", "property": "electronic permittivity and Born charges", "method": {"name": "HSE06 perturbation theory, with the ions held, on the structure from r²SCAN", "program": "dft", "known_error": "In our tests of HSE06 on 19 crystals without moments, the electronic permittivity was typically 2% from the measured one, and at worst 35% too low."}, "notes": ["The indices and the reflectance, at normal incidence, hold well below the gap and above the vibrations, and the polarisability is by Clausius and Mossotti's relation. A single permittivity is a mean over directions, and the single index and the reflectance follow from the mean electronic permittivity. The principal indices are listed lowest first, and the birefringence is their spread.", "Tensors have x along a and y in the plane of a and b, and a Born tensor is that of the atom at its site's listed position, with a row for each direction of the field. An element's sites are numbered in the structure's order.", "The structure's stability wasn't tested in HSE06."], "caution": "Some of these results are doubtful; see the notes after them.", "values": {"electronic_permittivity": 6.64, "refractive_index": 2.58, "principal_refractive_indices": [2.135, 2.336, 3.148], "birefringence": 1.012, "reflectance_below_the_gap": 0.194, "electronic_polarisability_Å3_per_formula_unit": 17.5, "electronic_permittivity_tensor": [[9.91, 0, 0], [0, 4.56, 0], [0, 0, 5.46]], "born_charges_e": [{"site": "Na1", "mean": 1.17, "tensor": [[0.99, 0, 0], [0, 1.41, 0.32], [0, -0.03, 1.12]]}, {"site": "Na2", "mean": 1.33, "tensor": [[1.26, 0, 0], [0, 1.35, -0.2], [0, 0.13, 1.39]]}, {"site": "Pd", "mean": 0.71, "tensor": [[2.7, 0, 0], [0, -0.47, -0.45], [0, -0.46, -0.09]]}, {"site": "Se1", "mean": -1.59, "tensor": [[-2.42, 0, 0], [0, -1.15, 0.1], [0, -0.06, -1.19]]}, {"site": "Se2", "mean": -1.63, "tensor": [[-2.52, 0, 0], [0, -1.14, 0.15], [0, -0.01, -1.22]]}]}, "structure": {"cell": {"a": 3.711, "b": 10.707, "c": 11.319}, "sites": [["Na", "4a", 0, 0.0634, 0], ["Na", "4a", 0, 0.3242, 0.2205], ["Pd", "4a", 0, 0.3648, 0.8788], ["Se", "4a", 0, 0.0468, 0.2592], ["Se", "4a", 0, 0.2225, 0.4998]], "relaxed_in": "r²SCAN", "starting_structure": "a calculated one from the Materials Project"}, "ground_state": {"method": "r²SCAN", "program": "dft", "energy_above_hull_meV_per_atom": 0, "magnetic_order": "none"}, "notes_on_the_results": {"notes": ["Those differ slightly, which adds to the error of any difference between the runs, and can by itself fail a check.", "The field's first k-mesh was too coarse, so HSE06's response is from a finer one.", "Where the gap without exact exchange is narrow or closed, as it is here, HSE06's electronic permittivity can be far off.", "The remaining notes are on the crystal's structure and ground state.", "An estimate puts this formula's other structure higher. It rests on a stored DFT result in the DFT code's r²SCAN+rVV10, shifted by a fit to the scale of the DFT code's r²SCAN. Only the shift depends on a structure that a learned potential relaxed.", "At its size, the gap in r²SCAN is typically 20 to 40% too narrow, by our tests, and can be under half the real one."]}, "run_times": {"this_property": ["HSE06 single point (10 atoms, 40 k-points): 19 s on 16 vCPUs (AMD EPYC).", "HSE06 DFPT permittivity and Born charges with their ground state (10 atoms, 40 k-points): 2.0 h on 32 vCPUs (AMD EPYC).", "r²SCAN DFPT permittivity and Born charges with their ground state (10 atoms, 40 k-points): 75 s on 16 vCPUs (AMD EPYC).", "r²SCAN DFPT permittivity and Born charges with their ground state (10 atoms, 96 k-points, further k-points of its own for the field's response): 36 s on 16 vCPUs (AMD EPYC).", "HSE06 DFPT permittivity and Born charges with their ground state (10 atoms, 180 k-points, further k-points of its own for the field's response): 4.9 min on 32 vCPUs (AMD EPYC).", "Together these used 66 vCPU-hours."]}}